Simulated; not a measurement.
{"formula": "LaRhIr2Al4", "space_group": "R-3m", "property": "electric field gradients and quadrupole couplings", "method": {"name": "r²SCAN", "program": "dft", "known_error": "These runs use's own PAW data, which differ from the ground state's."}, "notes": ["The gradients are for atoms at rest. Vzz is the tensor's principal value of largest size. A coupling is the size of eQVzz/h, for the isotope's tabulated quadrupole moment Q (Stone, IAEA, INDC(NDS)-0833, 2021). A site's number counts its element's sites in the structure's order.", "Spin–orbit coupling is left out, which can move the gradients at and beside Ir. In our tests it moved some heavy elements' by next to nothing, and Bi's in Bi₂Se₃ by over half.", "At La, Rh, Al1 and Al2, a coarser mesh of k-points may change the gradient by up to a quarter, or by 0.04 × 10²¹ V/m² where it is small."], "structure": {"cell": {"a": 4.208, "c": 27.189}, "sites": [["La", "3a", 0, 0, 0], ["Rh", "3b", 0, 0, 0.5], ["Ir", "6c", 0, 0, 0.2312], ["Al", "6c", 0, 0, 0.1338], ["Al", "6c", 0, 0, 0.4094]], "relaxed_in": "r²SCAN", "starting_structure": "a calculated one from the Alexandria database"}, "values": {"sites": {"La": {"Vzz_1e21_V_per_m2": -2.37, "asymmetry": 0.0, "isotope": "139La", "quadrupole_coupling_size_MHz": 11.8, "highest_NQR_line_MHz": 2.53}, "Rh": {"Vzz_1e21_V_per_m2": -0.64, "asymmetry": 0.0}, "Ir": {"Vzz_1e21_V_per_m2": -1.18, "asymmetry": 0.0, "Vzz_axis": "along c (towards a neighbouring Al)", "isotope": "191Ir", "quadrupole_coupling_size_MHz": 23.4, "highest_NQR_line_MHz": 11.7}, "Al1": {"Vzz_1e21_V_per_m2": 1.41, "asymmetry": 0.0, "isotope": "27Al", "quadrupole_coupling_size_MHz": 5.0, "highest_NQR_line_MHz": 1.5}, "Al2": {"Vzz_1e21_V_per_m2": 0.34, "asymmetry": 0.0, "isotope": "27Al", "quadrupole_coupling_size_MHz": 1.2, "highest_NQR_line_MHz": 0.36}}}, "ground_state": {"method": "r²SCAN", "program": "dft", "energy_above_hull_meV_per_atom": 50, "magnetic_order": "none"}, "notes_on_the_results": {"notes": ["By Löwdin's projections in the DFT code, Ir's d orbitals hold 8.21 electrons, and dxy + dx²−y² − (dxz + dyz)/2 − dz² is −0.01, with z along the axis of Vzz. These counts move charge from anions to cations, so they compare only between sites with like neighbours, and to about 0.03 electron. A positive imbalance makes Vzz more positive, but uneven p orbitals, which aren't counted, often outweigh it.", "The gradient at Ir is less sure than the known error says."]}, "run_times": {"this_property": ["r²SCAN single point with electric field gradients (8 atoms, 3,267 k-points): 2.2 min on 4 vCPUs (Intel Xeon).", "r²SCAN single point with electric field gradients on a coarser k-mesh as a check (8 atoms, 1,350 k-points): 19 s on 4 vCPUs (Intel Xeon).", "r²SCAN single point (8 atoms, 722 k-points): 17 s on 4 vCPUs (AMD EPYC).", "Together these used 11 vCPU-minutes."]}}